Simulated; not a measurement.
{"title": "On β-ZrF₄(100) with one added ZrF₄ unit, one Zr atom takes 2 CH₃CN", "sort": "ligand addition", "process": "A model of a step in thermal atomic layer etching. Materials and reagents are varied systematically, so this pair needn't be a known or workable etch.", "surface": "β-ZrF₄(100) with one added ZrF₄ unit. The reacting atom is the added Zr. As prepared it has 6 F as neighbours, of which 2 F are terminal. But the starting surface here is a rebuilt form that a search found, 0.06 eV below the prepared one in r²SCAN+rVV10, in which the Zr atom has 6 F as neighbours.", "notation": "Each energy is that of its equation's right side less the left, so it's negative where energy is released. What isn't in square brackets is a gas.", "series": [{"series": "On fluorides and fluorinated surfaces, a metal atom takes 2 CH₃CN", "what_changes": "the surface", "here": "β-ZrF₄(100) with one added ZrF₄ unit"}, {"series": "On β-ZrF₄(100) with one added ZrF₄ unit, one Zr atom takes 2 of a neutral base", "what_changes": "the ligand", "here": "CH₃CN"}, {"series": "On β-ZrF₄(100) with one added ZrF₄ unit, one Zr atom takes one CH₃CN after another", "what_changes": "their number", "here": 2}], "method": {"slab": "The slab was cut from the crystal, at r²SCAN+rVV10's lattice, as a stoichiometric and nonpolar one whose ending the learned potential PET-MAD chose. Both its sides were relaxed in r²SCAN+rVV10 before its lowest atoms were held. One formula unit was then put on top, in the lowest place that the potential found, as a model of a rough surface. A search with that potential then led to a lower form of its top, which DFT confirmed and relaxed. For this record DFT relaxed all but the 54 held atoms of the slab's 165 (Zr₃₃F₁₃₂), in a periodic cell of 12.59 by 12.59 Å at 75° (1.54 nm²) that is 35 Å high.", "dft": "Plane-wave PAW DFT in our DFT code, with a cutoff of 570 eV (around which the plane waves fade out), the Γ point alone, Gaussian smearing of 0.02 eV and a dipole correction. Each gas is one molecule in a box, at the same cutoff. Structures were converged on r²SCAN+rVV10's own forces, to 0.03 eV/Å unless a doubt says otherwise, by our optimiser, in which a learned potential only chooses the next point. Each energy is then a single point with a search for lower electronic states, magnetic ones included. The values in HSE06-D3(BJ), rev-vdW-DF2, RPBE and ωB97M-V are such single points on r²SCAN+rVV10's structures, and not those methods' own minima or saddles. RPBE has no dispersion term, so can put a state that dispersion binds, as it does a large adsorbed molecule, far too high.", "search": "Each changed surface was searched with the potential PET-MAD-S 1.6, learned from r²SCAN without spin, with D3(BJ) added, in 240 to 480 relaxations from random starts, short hot dynamics, ligands placed anew and hops of anions. Only forms in which every ligand is whole and bonded to the reacting atom, and no other metal atom has moved by over 1.6 Å, were counted. Those counts include a deeper search, from new starts and with more moves of anions, for the surface with 2 CH₃CN on its Zr atom and the surface without its Zr atom and 4 F. The vacancy was also searched without the limit on moves, which gained 0.1 eV at most. More starts were then made from these states' forms and their relatives' (with other ligands, or more or fewer, on this slab or a like one), and most were first relaxed and ranked with a second learned potential. Such a start led DFT to the given form of [the starting surface]. This record's counts and times leave out that ranking, and the starts that weren't kept. Molecules' shapes and spins were searched with the learned potential OrbMol-v2. DFT relaxed the lowest one or few of each, and its own lowest is given. A lower form may exist.", "crystal": "The bulk crystal is ZrF₄ in the space group C2/c, relaxed in r²SCAN+rVV10, with a 3×3×4 mesh of k-points."}, "known_errors": ["This sort of step hasn't been checked against measurements on surfaces.", "A search with twice the effort and another seed led DFT to a form of one of the changed surfaces over 0.1 eV lower in 11 of 46 repeated cases (by up to 1.33 eV). Those repeats were made without any deeper search. On halides, slabs with 1.5 to 2.1 times the atoms changed 12 cases' energies by 0.076 eV on average (2.1% of their mean size), and by at most 0.22. VASP, on the same structures and where it found the same total moments, changed 26 cases' energies by 0.035 eV on average (1.3% of their mean size), and by at most 0.18. A finer k-mesh changed 24 cases' energies by 0.007 eV on average (0.2% of their mean size), and by at most 0.08.", "With two or more ligands on the atom, one search alone can miss a far lower form. ", "Molecules and crystals passed our check of the changes between like cases, against measured or tabulated enthalpies, which include the vibrations that these energies lack. r²SCAN+rVV10's mean errors, with their shares of the enthalpies' mean size, were 0.17 eV (5%) for 19 sublimations of halides, 0.10 eV (9%) for 13 gaseous dimers and adducts, 0.31 eV (33%) for 9 gas reactions that each exchange two to four F for Cl (half of it from InF₃ alone) and 0.33 eV (35%) for 4 reactions that form gaseous acetylacetonates. In the first two groups its values mostly lie above the enthalpies. On r²SCAN+rVV10's structures the four shares were 4, 8, 50 and 52% in HSE06-D3(BJ); 11, 10, 39 and 46% in rev-vdW-DF2; 43, 42, 41 and 53% in RPBE; 4, 5, 35 and 24% in ωB97M-V.", "Energies are electronic ones, extrapolated to no smearing, with no zero-point, thermal or entropy terms and no spin–orbit coupling. They hold for this slab and coverage, and the slab's size wasn't varied for this case.", "These are differences between minima. No barrier was calculated, nor any decomposition of the ligands, and each gas is the one written molecule, though some would condense or form larger ones."], "values": [{"quantity": "energy to take up the last ligand", "definition": "[the surface with 1 CH₃CN on its Zr atom] + CH₃CN → [the surface with 2 CH₃CN on its Zr atom]", "eV": {"r²SCAN+rVV10": -1.31, "HSE06-D3(BJ)": -1.12, "rev-vdW-DF2": -0.96, "RPBE": 0.11, "ωB97M-V": -1.29}, "agreement": "The 4 methods with dispersion agree on the sign, and span 0.35 eV, or 27% of r²SCAN+rVV10's value. RPBE, without dispersion, has the opposite sign to r²SCAN+rVV10."}, {"quantity": "energy for the atom to leave with its ligands", "definition": "[the surface with 2 CH₃CN on its Zr atom] → [the surface without its Zr atom and 4 F] + ZrF₄(CH₃CN)₂", "eV": {"r²SCAN+rVV10": 3.48, "HSE06-D3(BJ)": 3.06, "rev-vdW-DF2": 2.59, "RPBE": 0.06, "ωB97M-V": 3.49}, "agreement": "The 4 methods with dispersion agree on the sign, and span 0.90 eV, or 26% of r²SCAN+rVV10's value. RPBE, without dispersion, has the same sign as r²SCAN+rVV10."}, {"quantity": "energy for the atom to leave as its plain halide", "definition": "[the starting surface] → [the surface without its Zr atom and 4 F] + ZrF₄", "eV": {"r²SCAN+rVV10": 2.1, "HSE06-D3(BJ)": 1.54, "rev-vdW-DF2": 1.21, "RPBE": -0.87, "ωB97M-V": 2.12}, "agreement": "The 4 methods with dispersion agree on the sign, and span 0.91 eV, or 43% of r²SCAN+rVV10's value. RPBE, without dispersion, has the opposite sign to r²SCAN+rVV10."}, {"quantity": "energy of the whole removal from this site", "definition": "[the starting surface] + 2 CH₃CN → [the surface without its Zr atom and 4 F] + ZrF₄(CH₃CN)₂", "eV": {"r²SCAN+rVV10": 0.79, "HSE06-D3(BJ)": 0.35, "rev-vdW-DF2": 0.09, "RPBE": -1.49, "ωB97M-V": 0.84}, "agreement": "The 4 methods with dispersion agree on the sign, and span 0.75 eV, or 95% of r²SCAN+rVV10's value. RPBE, without dispersion, has the opposite sign to r²SCAN+rVV10."}, {"quantity": "energy of the whole removal from the bulk crystal", "definition": "[one Zr atom's share of the bulk crystal] + 2 CH₃CN → ZrF₄(CH₃CN)₂", "eV": {"r²SCAN+rVV10": 1.28, "HSE06-D3(BJ)": 1.1, "rev-vdW-DF2": 0.77, "RPBE": -0.25, "ωB97M-V": 1.34}, "agreement": "The 4 methods with dispersion agree on the sign, and span 0.57 eV, or 45% of r²SCAN+rVV10's value. RPBE, without dispersion, has the opposite sign to r²SCAN+rVV10."}], "notes": ["HSE06-D3(BJ), rev-vdW-DF2 and above all RPBE put the prepared surface below the rebuilt one, which shifts their values wherever only one side is rebuilt.", "With 1 CH₃CN, 1 of the surface's own F has gone to a new site, and that state's energy includes this, on which the methods can differ much.", "With 2 CH₃CN, 1 of the surface's own F has gone to a new site, and that state's energy includes this, on which the methods can differ much."], "states": {"about": "All of these are r²SCAN+rVV10's, unless a key names another method. An atom's number is its place in the cell, and a bonded neighbour is any atom within about 1.3 times the sum of the covalent radii. A slab's gap and edges are those of the whole thin slab at its k-points, surface states and underside included, so they aren't the material's own. Where a molecule has no bound empty level, its LUMO is a state of its box. The dipole is the whole cell's, and is positive where its positive end is on top. Numbers differ from state to state. Positions are those of the reacting atom, its ligands and their bonded neighbours, or of the atoms around a vacancy, with the vacuum along +z.", "each": [{"state": "the starting surface", "formula": "Zr₃₃F₁₃₂", "other_starts_relaxed_by_dft_lie_higher_by_eV": [0.06], "bonded_neighbours_Å": {"Zr161": "F164 1.88, F146 2.00, F165 2.04, F162 2.07, F141 2.07, F163 2.08"}, "bonds_that_tie_it_to_the_surface_Å": {"Zr161": [2.0, 2.04, 2.07, 2.07, 2.08]}, "bader_charges_e": {"Zr161": 2.88}, "gap_eV": {"r²SCAN+rVV10": 5.35, "HSE06-D3(BJ)": 6.89}, "band_edges_from_the_vacuum_eV": {"r²SCAN+rVV10": {"highest_filled": -10.2, "lowest_empty": -4.84}, "HSE06-D3(BJ)": {"highest_filled": -11.37, "lowest_empty": -4.48}}, "dipole_e_Å": 0.36, "positions_Å": "F141 9.02 8.54 17.37; F146 10.94 7.50 18.76; Zr161 9.47 8.69 19.39; F162 7.69 9.72 19.18; F163 10.50 10.39 18.79; F164 9.75 8.88 21.24; F165 8.31 7.00 19.41"}, {"state": "the surface with 1 CH₃CN on its Zr atom", "formula": "Zr₃₃C₂H₃NF₁₃₂", "other_starts_relaxed_by_dft_lie_higher_by_eV": [0.06, 0.15, 0.16], "bonded_neighbours_Å": {"Zr161": "F146 1.88, F164 1.90, F165 2.07, F162 2.07, F141 2.21, N166 2.28"}, "bonds_that_tie_it_to_the_surface_Å": {"Zr161": [2.07, 2.07, 2.21]}, "ligands'_bonds_to_metal_atoms_Å": ["CH₃CN: N166–Zr161 2.28"], "rise_from_its_starting_place_Å": 0.77, "bader_charges_e": {"Zr161": 2.84, "N166": -1.43, "sum over the ligands": 0.11}, "gap_eV": {"r²SCAN+rVV10": 5.47, "HSE06-D3(BJ)": 6.65}, "dipole_e_Å": 0.65}, {"state": "the surface with 2 CH₃CN on its Zr atom", "formula": "Zr₃₃C₄H₆N₂F₁₃₂", "other_starts_relaxed_by_dft_lie_higher_by_eV": [0.21, 0.37, 0.39], "bonded_neighbours_Å": {"Zr161": "F164 1.90, F162 2.04, F146 2.06, F165 2.08, F141 2.14, N166 2.29, N172 2.33"}, "bonds_that_tie_it_to_the_surface_Å": {"Zr161": [2.04, 2.06, 2.08, 2.14]}, "ligands'_bonds_to_metal_atoms_Å": ["CH₃CN: N166–Zr161 2.29", "CH₃CN: N172–Zr161 2.33"], "rise_from_its_starting_place_Å": 0.42, "bader_charges_e": {"Zr161": 2.87, "N166": -1.41, "N172": -1.4, "sum over the ligands": 0.21}, "gap_eV": {"r²SCAN+rVV10": 5.36, "HSE06-D3(BJ)": 6.58}, "band_edges_from_the_vacuum_eV": {"r²SCAN+rVV10": {"highest_filled": -8.99, "lowest_empty": -3.63}, "HSE06-D3(BJ)": {"highest_filled": -9.83, "lowest_empty": -3.26}}, "dipole_e_Å": 1.41, "positions_Å": "F141 7.59 9.53 19.25; F146 10.75 7.52 18.67; Zr161 9.49 8.69 19.80; F162 9.96 9.97 18.29; F164 9.12 8.09 21.57; F165 8.31 7.09 19.19; N166 11.57 9.01 20.69; C167 12.67 8.86 21.00; C168 14.03 8.65 21.40; H169 14.34 7.66 21.05; H170 14.66 9.40 20.93; H171 14.11 8.71 22.49; N172 9.43 10.83 20.74; C173 9.66 11.95 20.80; C174 9.97 13.35 20.87; H175 10.33 13.61 21.87; H176 10.75 13.57 20.14; H177 9.08 13.94 20.63"}, {"state": "CH₃CN", "formula": "C₂H₃N", "bader_charges_e": {"N1": -1.26}}, {"state": "the surface without its Zr atom and 4 F", "formula": "Zr₃₂F₁₂₈", "other_starts_relaxed_by_dft_lie_higher_by_eV": [0.28], "bonded_neighbours_Å": {"F141": "Zr21 1.88", "F160": "Zr23 1.87", "Zr21": "F141 1.88, F142 1.91, F114 2.12, F111 2.14, F127 2.17, F110 2.21, F128 2.25", "Zr30": "F147 1.87, F128 2.02, F117 2.04, F134 2.04, F139 2.05, F109 2.12", "Zr26": "F148 1.87, F118 2.07, F122 2.08, F120 2.08, F125 2.10, F126 2.15, F121 2.20", "Zr22": "8 F at 2.07 to 2.14"}, "gap_eV": {"r²SCAN+rVV10": 5.56, "HSE06-D3(BJ)": 7.06}, "dipole_e_Å": 0.02, "positions_Å": "Zr21 5.99 9.62 17.95; Zr22 8.85 8.41 15.14; Zr26 12.36 7.21 17.04; Zr30 7.30 5.73 17.91; F141 6.92 10.15 19.50; F160 11.33 11.30 18.92"}, {"state": "ZrF₄(CH₃CN)₂", "formula": "ZrC₄H₆N₂F₄", "bonded_neighbours_Å": {"Zr1": "F4 1.92, F3 1.92, F2 1.95, F5 1.95, N12 2.46, N6 2.46"}, "bader_charges_e": {"Zr1": 2.79, "F2": -0.73, "F3": -0.71, "F4": -0.71, "F5": -0.73, "N6": -1.33, "N12": -1.33}, "homo_lumo_gap_eV": {"r²SCAN+rVV10": 6.72, "HSE06-D3(BJ)": 8.17}, "positions_Å": "Zr1 10.58 11.13 9.68; F2 9.01 11.17 10.83; F3 10.18 12.52 8.42; F4 11.89 12.02 10.77; F5 11.69 9.94 8.61; N6 10.98 9.24 11.20; C7 11.27 8.45 11.98; C8 11.64 7.46 12.96; H9 12.69 7.59 13.23; H10 11.02 7.57 13.85; H11 11.50 6.46 12.55; N12 8.93 9.84 8.39; C13 8.14 9.36 7.71; C14 7.16 8.75 6.85; H15 6.78 9.49 6.15; H16 6.32 8.37 7.45; H17 7.60 7.93 6.30"}, {"state": "ZrF₄", "formula": "ZrF₄", "bonded_neighbours_Å": {"Zr1": "F5 1.90, F3 1.90, F2 1.90, F4 1.90"}, "bader_charges_e": {"Zr1": 2.75, "F5": -0.69}}]}, "run_times": ["r²SCAN+rVV10 relaxation in our DFT code, with the learned potential PET-MAD choosing the steps, 14 runs (160 to 177 atoms): 61 to 449 s each on 16 vCPUs (AMD EPYC, AMD EPYC 9755, Intel Xeon).", "r²SCAN+rVV10 single point in our DFT code, with a search for lower electronic states, 14 runs (160 to 177 atoms): 142 to 1,078 s each on 16 vCPUs (AMD EPYC, AMD EPYC 9755, Intel Xeon).", "search for low forms with the learned potential PET-MAD and D3(BJ), 7 runs (160 to 177 atoms): 2,609 to 6,236 s each on 16 vCPUs (AMD EPYC, Intel Xeon).", "search for low forms with the learned potential PET-MAD and D3(BJ) (165 atoms): 3,458 s on 32 vCPUs (AMD EPYC).", "rev-vdW-DF2 single point in our DFT code, with a search for lower electronic states, 5 runs (160 to 177 atoms): 96 to 269 s each on 16 vCPUs (AMD EPYC, AMD EPYC 9755, Intel Xeon).", "RPBE single point in our DFT code, with a search for lower electronic states, 5 runs (160 to 177 atoms): 77 to 325 s each on 16 vCPUs (AMD EPYC, AMD EPYC 9755, Intel Xeon, Intel Xeon Platinum 8259CL).", "HSE06-D3(BJ) single point in our DFT code, with a search for lower electronic states, 3 runs (165 to 177 atoms): 23 to 32 s each on one H100.", "ωB97M-V single point in our DFT code, with a search for lower electronic states, 3 runs (165 to 177 atoms): 79 to 100 s each on one H100.", "search for a molecule's low forms with the learned potential OrbMol-v2, 3 runs (5 to 17 atoms): 13 to 50 s each on 8 vCPUs (AMD EPYC, Intel Xeon).", "r²SCAN+rVV10 relaxation of a molecule in our DFT code, with the learned potential OrbMol-v2 choosing the steps, 3 runs (5 to 17 atoms): 17 to 52 s each on 16 vCPUs (AMD EPYC).", "r²SCAN+rVV10 single point of a molecule in our DFT code, with a search for lower electronic states, 2 runs (5 to 6 atoms): 44 to 62 s each on 8 vCPUs (AMD EPYC, Intel Xeon).", "rev-vdW-DF2 single point of a molecule in our DFT code, with a search for lower electronic states, 2 runs (5 to 6 atoms): 20 to 24 s each on 8 vCPUs (AMD EPYC).", "RPBE single point of a molecule in our DFT code, with a search for lower electronic states, 2 runs (5 to 6 atoms): 12 s each on 8 vCPUs (AMD EPYC).", "HSE06-D3(BJ) single point of a molecule in our DFT code, with a search for lower electronic states (6 atoms): 26 s on 8 vCPUs (AMD EPYC).", "a run of our DFT code that needed more memory (6 atoms): 226 s on 8 vCPUs (Intel Xeon).", "ωB97M-V single point of a molecule in our DFT code, with a search for lower electronic states (6 atoms): 77 s on 16 vCPUs (AMD EPYC).", "HSE06-D3(BJ) single point in our DFT code, with a search for lower electronic states, 2 runs (160 atoms): 21 to 22 s each on one H200.", "ωB97M-V single point in our DFT code, with a search for lower electronic states, 2 runs (160 atoms): 59 to 61 s each on one H200.", "r²SCAN+rVV10 single point of a molecule in our DFT code, with a search for lower electronic states (17 atoms): 392 s on 16 vCPUs (Intel Xeon).", "rev-vdW-DF2 single point of a molecule in our DFT code, with a search for lower electronic states (17 atoms): 43 s on 16 vCPUs (AMD EPYC).", "RPBE single point of a molecule in our DFT code, with a search for lower electronic states (17 atoms): 23 s on 16 vCPUs (Intel Xeon 6975P-C).", "HSE06-D3(BJ) single point of a molecule in our DFT code, with a search for lower electronic states (17 atoms): 11 s on one H100.", "ωB97M-V single point of a molecule in our DFT code, with a search for lower electronic states (17 atoms): 29 s on one H100.", "HSE06-D3(BJ) single point of a molecule in our DFT code, with a search for lower electronic states (5 atoms): 12 s on one H200.", "ωB97M-V single point of a molecule in our DFT code, with a search for lower electronic states (5 atoms): 14 s on one H200.", "r²SCAN+rVV10 single point of the bulk crystal in our DFT code, with a search for lower electronic states (30 atoms): 18 s on 16 vCPUs (AMD EPYC).", "rev-vdW-DF2 single point of the bulk crystal in our DFT code, with a search for lower electronic states (30 atoms): 11 s on 16 vCPUs (AMD EPYC).", "RPBE single point of the bulk crystal in our DFT code, with a search for lower electronic states (30 atoms): 10 s on 16 vCPUs (AMD EPYC).", "HSE06-D3(BJ) single point of the bulk crystal in our DFT code, with a search for lower electronic states (30 atoms): 23 s on one H200.", "ωB97M-V single point of the bulk crystal in our DFT code, with a search for lower electronic states (30 atoms): 36 s on one H200."]}